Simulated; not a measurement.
{"formula": "TbRu3B2", "space_group": "P6/mmm", "property": "phonon-limited electrical resistivity", "method": {"name": "Harmonic phonons and their coupling to the electrons by linear response in r²SCAN, without spin–orbit coupling, and then the Boltzmann equation, whose result our own script scales to the converged plasma energy", "program": "our DFT code", "known_error": "In our tests it gave 0.35 to 1.6 times the measured resistivities of 37 compounds, and typically 0.85 times, but no crystal in those tests has 4f moments."}, "notes": ["The mesh of phonons stands for a supercell 12 Å wide. The electrons' smearing of 0.4 eV, with which the phonons were calculated, can hide a weak charge-density wave. For the sums over the Fermi surface, the phonons and their coupling were interpolated onto a much denser mesh.", "The resistivity that is given without an axis is the inverse of the conductivity's mean over directions, the mean free path is a mean too, and the plasma energy a root mean square.", "The 4f moments of Tb, which would scatter the carriers too, are left out.", "In our tests on 20 superconductors, λ in r²SCAN was typically 1.5 times the value inferred from experiment.", "The remaining notes are on the crystal's structure and ground state.", "Tb is calculated as trivalent, with its 4f electrons held in the core, so their moment and levels are left out. Its PAW file is pslibrary's, regenerated with an added f projector that was set by agreement with VASP."], "caution": "Some of these results are doubtful; see the notes after them.", "values": {"resistivity_300K_microohm_cm": 37, "resistivity_by_axis_300K_microohm_cm": {"a": 49, "c": 25}, "resistivity_rise_300K_percent_per_K": 0.37, "resistivity_77K_microohm_cm": 6.3, "resistivity_of_8nm_wire_along_best_of_three_axes_300K_microohm_cm": 31, "current_weighted_mean_free_path_300K_nm": 3.3, "drude_lifetime_300K_fs": 6.3, "electronic_thermal_conductivity_by_wiedemann_franz_300K_W_per_m_K": 20, "plasma_energy_eV": 4.6, "plasma_energy_by_axis_eV": {"a": 4.0, "c": 5.5}, "root_mean_square_fermi_speed_1e6_m_per_s": 0.43, "states_of_both_spins_at_fermi_level_per_eV_per_atom": 0.58, "electron_phonon_coupling_lambda": 0.68, "transport_electron_phonon_coupling": 0.74, "phonon_energy_below_which_half_of_the_transport_coupling_lies_meV": 16, "phonon_energy_below_which_half_of_the_resistivity_at_77K_lies_meV": 9.2}, "structure": {"cell": {"a": 5.478, "c": 3.018}, "sites": [["Tb", "1a", 0, 0, 0], ["Ru", "3g", 0.5, 0, 0.5], ["B", "2c", "1/3", "2/3", 0]], "relaxed_in": "r²SCAN", "starting_structure": "a measured one from the Crystallography Open Database"}, "ground_state": {"method": "r²SCAN", "program": "our DFT code", "energy_above_hull_meV_per_atom": 3, "magnetic_order_without_4f_moments": "none"}, "notes_on_the_results": {"notes": ["In μΩ cm, the resistivity is 1207 times the transport coupling, λ_tr, over the square of the plasma energy in eV, times 0.94 for how fully 300 K excites the phonons, and times 0.91 for the rest: the current favours the states that scatter least, and the bands change within kT of the Fermi level. The rise with temperature and the value at 77 K are by Ziman's formula, which at 77 K lay 10 to 80% above the full Boltzmann equation in our tests.", "The wire is a square one along c, the best of three directions at right angles, whose walls scatter every electron diffusely. Wires in other directions may differ: in our two tests on cubic metals, they gave up to 7% more in NiAl, and about twice as much in ReO₃.", "The mean free path isn't scaled to the converged plasma energy, and its convergence with the mesh for the Fermi surface wasn't checked. With an eighth of the points on the mesh for the Fermi surface, the resistivity comes out within 1%, and the wire's differs by under 1%. The full mesh's density of states is within 3% of the converged one. The phonons' own mesh wasn't refined. At q = (0.5, 0, 0) and q = (0.5, 0, 0.5) in the reciprocal axes of the cell that is given, where a distortion would double the primitive cell, the phonons are merely interpolated, so an instability there could be missed."]}, "run_times": {"this_property": ["Our DFT code, r²SCAN single point, 2 runs (6 atoms): 8 s (200 k-points) and 10 s (1,296 k-points) on 4 vCPUs.", "Our DFT code, r²SCAN relaxation (6 atoms, 588 k-points, 5 steps): 11 s on 4 vCPUs (Intel Xeon).", "Our DFT code, r²SCAN DFPT electron–phonon coupling with its ground state, Boltzmann resistivity and Eliashberg equations (6 atoms, 972 k-points, 36-point q-mesh, 18,432-point fine k- and q-mesh): 11 min on 60 vCPUs (Intel Xeon).", "Together these used 11 vCPU-hours."]}}